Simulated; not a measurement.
{"formula": "RbMgSnTe3", "space_group": "P2_1/m", "property": "Bader charges", "method": {"name": "r²SCAN+rVV10, with Bader's analysis of the density", "program": "our DFT code", "known_error": "In our tests on over 100 crystals, our DFT code's and VASP's mean charges of an element differed by 0.01 e in the median, and by about 0.3 e at most, in perchlorates, where our DFT code's match a calculation with all the electrons."}, "notes": ["Sites are numbered by element in the order of the structure's list, and are given only where an element's atoms differ by 0.05 e or more.", "A Bader charge is not an oxidation state: in a salt it's usually smaller, and in an alloy it also counts how the atoms share the space.", "Our own script averages the atoms' charges, and gives any maximum of the density on a bond between two like atoms of a non-metal or metalloid to those atoms.", "Electrons between the atoms, as in an electride, count as an atom's unless the density has a maximum there.", "The values leave out spin–orbit coupling."], "structure": {"cell": {"a": 9.988, "b": 4.32, "c": 10.675, "beta": 108.08}, "sites": [["Rb", "2e", 0.214, 0.25, 0.2517], ["Mg", "2e", 0.084, 0.25, 0.6158], ["Sn", "2e", 0.6663, 0.25, 0.1144], ["Te", "2e", 0.1169, 0.25, 0.8854], ["Te", "2e", 0.5251, 0.25, 0.8312], ["Te", "2e", 0.7927, 0.25, 0.4688]], "relaxed_in": "r²SCAN+rVV10", "starting_structure": "a calculated one from the Alexandria database"}, "values": {"mean_charges_e": {"Rb": 0.79, "Mg": 1.6, "Sn": 0.78, "Te": -1.06}, "charges_of_unlike_sites_e": {"Te1": -0.97, "Te2": -0.67, "Te3": -1.54}, "mean_basin_volumes_Å3": {"Rb": 29.9, "Mg": 7.2, "Sn": 23.8, "Te": 50.2}}, "ground_state": {"method": "r²SCAN+rVV10", "program": "our DFT code", "energy_above_hull_meV_per_atom": 81, "magnetic_order": "none"}, "notes_on_the_results": {"notes": ["The basins leave out 3% of the cell, where the density is under 0.001 electrons per bohr³."]}, "run_times": {"this_property": ["Our DFT code, r²SCAN+rVV10 single point with Bader charges (12 atoms, 216 k-points): 31 s on 16 vCPUs (Intel Xeon)."]}}